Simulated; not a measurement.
{"formula": "PbFe2V2O8F2", "space_group": "C2/m", "property": "magnetic ground state among collinear orders", "method": {"name": "r²SCAN+U (U = 2.5 eV on Fe and 1 eV on V)", "program": "dft", "known_error": "On oxides and halides with a U in our tests, it told rightly whether a magnet has a net moment or is an antiferromagnet in 158 of 184, missed measured ordered moments by 0.3 μB on average, and gave an order to 10 of 11 that really have none. Its competing phases and elements may have used any of our builds. Put on one zero, their energies agreed within 0.13 meV per atom in nine of ten, but about one magnetic run in fifty ended in another state."}, "notes": ["The moments are spins alone, and a site's is that within a sphere whose radius is about 0.4 of its atom's shortest bond.", "A label such as O3 counts that element's sites, in the structure's order.", "The values with spin–orbit coupling rest on a further run, with no atom moved and the spins started along c. All the others leave it out.", "In our tests on oxides, the gap in r²SCAN with a U missed measured ones by 0.5 eV on average, and was about as often too wide as too narrow."], "caution": "Some of these results are doubtful; see the notes after them.", "values": {"magnetic_order": "antiferromagnetic", "kind_of_order_is_decided_in_this_method": true, "net_moment_μB_per_formula_unit": 0.0, "site_moments_μB": {"Fe": [4.02, -4.02], "O3": [0.07, -0.07]}, "with_spin_orbit": {"sizes_of_spin_moments_μB": {"Fe": 4.02}}, "without_it_on_the_same_k_points": {"sizes_of_spin_moments_μB": {"Fe": 4.02}}, "list_of_orders": [{"order": "the ground state's order (spins opposed in all of the Fe–Fe pairs at 3.06 Å, all at 4.58 Å and none at 7.30 Å)", "energy_meV_per_magnetic_atom": -9.0}, {"order": "spins opposed in all of the Fe–Fe pairs at 3.06 Å, all at 4.58 Å and all at 7.30 Å", "energy_meV_per_magnetic_atom": -8.7}, {"order": "spins opposed in all of the Fe–Fe pairs at 3.06 Å, none at 4.58 Å and none at 7.30 Å", "energy_meV_per_magnetic_atom": -6.2}, {"order": "spins opposed in all of the Fe–Fe pairs at 3.06 Å, none at 4.58 Å and all at 7.30 Å", "energy_meV_per_magnetic_atom": -6.0}, {"order": "parallel spins", "energy_meV_per_magnetic_atom": 0}]}, "structure": {"cell": {"a": 9.14, "b": 6.14, "c": 7.779, "beta": 113.58}, "sites": [["Pb", "2a", 0, 0, 0], ["Fe", "4f", 0.25, 0.25, 0.5], ["V", "4i", 0.4314, 0, 0.2354], ["O", "4i", 0.2934, 0, 0.0228], ["O", "4i", 0.3275, 0, 0.3889], ["O", "8j", 0.0496, 0.2708, 0.2681], ["F", "4i", 0.165, 0, 0.5892]], "relaxed_in": "r²SCAN+U (U = 2.5 eV on Fe and 1 eV on V)", "starting_structure": "a calculated one from the Materials Project"}, "ground_state": {"method": "r²SCAN+U", "program": "dft", "energy_above_hull_meV_per_atom": 22}, "notes_on_the_results": {"notes": ["By their coarse meshes of k-points, the list's energies can be several meV off.", "Spins are opposed in all of the Fe–Fe pairs at 3.07 Å.", "This is the lowest state found from ten collinear starts. The list's distances and energies, per Fe, are from rougher runs with fewer k-points, on the structure relaxed from parallel spins. With the two compared states relaxed and with the full k-points, this state lies 10.3 meV per Fe below parallel spins. The list leaves out further states, from −5.8 up."]}}